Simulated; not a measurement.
{"title": "an adsorbed AlCl taking Cl from the terrace, and leaving as AlCl₂, on Al(111) with 6 Cl on the cell's terrace", "sort": "a metal adatom's uptake of a ligand, and its desorption", "process": "chemical etching, by neutral molecules or atoms in a vacuum, with no ions, light or solvent", "equation": "*AlCl + *Cl → AlCl₂(g)", "notation": "A star marks an atom or group that is bound to the metal, and (g) one molecule in the gas. The adatom is written with every ligand that touches it, whether or not that also touches the terrace.", "surface": "Al(111), with one Al adatom as *AlCl, and 6 further Cl on the terrace in each cell (5.4 per nm²). A learned potential relaxed 240 arrangements, and DFT 3 of the lowest that have just those ligands on the adatom, a further Cl near it and a whole terrace. The lowest that kept those ligands and the terrace in DFT is used, and another form may be lower.", "series": [{"series": "A metal's adatom takes a ligand from the terrace and desorbs (the element that it takes: Cl; the atoms of that element that it already has: 1; its other ligands, which are O atoms: 0; the atoms of that element on the cell's terrace: 6)", "what_changes": "the metal and its face", "here": "Al on Al(111)"}, {"series": "A metal's adatom takes a ligand from the terrace and desorbs (the metal and its face: Al on Al(111); the element that it takes: Cl; its other ligands, which are O atoms: 0; the atoms of that element on the cell's terrace: 6)", "what_changes": "the atoms of that element that it already has", "here": 1}, {"series": "A metal's adatom takes a ligand from the terrace and desorbs (the metal and its face: Al on Al(111); the element that it takes: Cl; the atoms of that element that it already has: 1; its other ligands, which are O atoms: 0)", "what_changes": "the atoms of that element on the cell's terrace", "here": 6}], "method": {"slab": "The slab was cut from the bulk crystal, with 4 atomic layers. The lowest 2 are held at the bulk's places. For this record DFT relaxed all but the 32 held atoms of the slab's 72 (Al₆₅Cl₇), in a periodic cell of 11.28 by 11.28 Å at 120° (1.10 nm²) that is 22.5 Å high.", "dft": "Plane-wave PAW DFT, with a cutoff of 510 eV (around which the plane waves fade out), a 3×3 mesh of k-points centred on Γ, Gaussian smearing of 0.2 eV and a dipole correction. Each gas is one molecule in a box, at the same cutoff. Structures were converged on r²SCAN+rVV10's own forces, to 0.03 eV/Å unless a doubt says otherwise, by our optimiser, in which a learned potential only chooses the next point. Each energy is then a single point with a search for lower electronic states, magnetic ones included. The values in rev-vdW-DF2 and RPBE are such single points on r²SCAN+rVV10's structures, and not those methods' own minima or saddles. RPBE has no dispersion term, so can put a state that dispersion binds, as it does a large adsorbed molecule, far too high.", "search": "Paths were searched with the potential PET-MAD (PET-MAD-S 1.6, learned from r²SCAN without spin), with D3(BJ) added. From 8 choices of reacting atoms it relaxed 400 poses with the bonds half made, tried to climb from 45 of them to saddles, and drove the bonds from 40 other starts, and found 41 paths, repeats included. The choices were of these sorts: with Cl pulled along the terrace; with Cl pulled off the terrace. 2 of the lowest paths were then tried in DFT. The record gives the lowest, preferring those without side reactions. Each saddle has a negative curvature in DFT, and was followed down on both sides. A lower path, or another reaction altogether, may exist. Beside those counts, a second search from 67 new starts, with another learned potential, offered DFT no further path.", "zero_point_terms": "They are harmonic, from the vibrations of 8 atoms at and around the reacting bonds, with all the others held.", "warnings": "The optimiser's points go through the program's interface for dynamics, which can warn of a trajectory's energy whenever the search jumps to an unrelated structure. A real change of electronic state at a given structure shows against its single point, and is then listed as a doubt."}, "known_errors": ["This sort of step hasn't been checked against measurements. In a related check of 14 measured bonds of H, O, Cl and I atoms to metals, r²SCAN+rVV10 overbound by a mean 12% (28% in the four with a halogen), where RPBE erred by 5%.", "In 25 such steps whose site and path were searched again, from other seeds and harder, the barrier moved by a mean 0.09 eV (16%). It fell by 0.1 to 0.2 eV in four, and rose by 0.1 to 0.5 eV in six. ", "Energies are electronic ones, extrapolated to no smearing, with no zero-point, thermal or entropy terms and no spin–orbit coupling. They hold for this slab and coverage, and the slab's size wasn't varied for this case.", "The adatom stands for one that a step edge, an ion or earlier etching has supplied, and the cost of making it isn't included. Real metals often etch through a thicker reacted layer, or as dimers and trimers, which weren't calculated."], "doubts": ["The leaving molecule has an open shell, for which semilocal DFT without spin–orbit coupling is less sure. That bears only on the energies to the gas.", "Some of these results are doubtful; see the notes after them."], "reacting_bonds": {"mechanism_searched": "The adatom binds one more Cl, which may also stay bound to the terrace. The path ends at the adsorbed AlCl₂, if that has a minimum, and the desorption is then given only as an energy.", "bonds_to_form": ["Al65–Cl67"], "bonds_free_to_break_or_stay": ["Al51–Cl67", "Al55–Cl67"]}, "outcome": "One saddle was found on the path. The step's largest rise is from the path's end to the products apart. The barrier's saddle is that of the approach across the terrace, with the new bond's atoms still 3.7 Å apart. At the path's end the new ligand is on 1 terrace atom.", "values": [{"quantity": "barrier", "definition": "The energy of the saddle less that of the surface before the step.", "eV": {"r²SCAN+rVV10": 0.0, "rev-vdW-DF2": 0.0, "RPBE": -0.01}, "agreement": "The slab's 2 methods with dispersion span 0.00 eV.", "zero_point_term_to_add_eV": {"r²SCAN+rVV10": 0.0}}, {"quantity": "reverse barrier", "definition": "The energy of the saddle less that of the path's end.", "eV": {"r²SCAN+rVV10": 0.49, "rev-vdW-DF2": 0.42, "RPBE": 0.45}, "agreement": "The slab's 2 methods with dispersion span 0.07 eV, or 14% of r²SCAN+rVV10's value.", "zero_point_term_to_add_eV": {"r²SCAN+rVV10": -0.02}}, {"quantity": "largest rise", "definition": "Each method's own largest rise from one state to a later one, between the reactants and the products, among the states that it calculated. In r²SCAN+rVV10 it's from the path's end to the products apart.", "eV": {"r²SCAN+rVV10": 2.21, "rev-vdW-DF2": 2.16, "RPBE": 1.39}, "agreement": "The slab's 2 methods with dispersion span 0.05 eV, or 2% of r²SCAN+rVV10's value.", "zero_point_term_to_add_eV": {"r²SCAN+rVV10": -0.03}}, {"quantity": "reaction energy", "definition": "The energy of the products apart less that of the surface before the step. It's negative where the step releases energy. The surface after is the lowest of 6 relaxed forms.", "eV": {"r²SCAN+rVV10": 1.72, "rev-vdW-DF2": 1.73, "RPBE": 0.93}, "agreement": "The slab's 2 methods with dispersion agree on the sign, and span 0.01 eV, or 1% of r²SCAN+rVV10's value. RPBE, without dispersion, has the same sign as r²SCAN+rVV10.", "zero_point_term_to_add_eV": {"r²SCAN+rVV10": -0.02}}, {"quantity": "reaction energy before anything leaves", "definition": "The energy of the path's end less that of the surface before the step. The path's end may not be the adsorbed product's lowest form.", "eV": {"r²SCAN+rVV10": -0.49, "rev-vdW-DF2": -0.43, "RPBE": -0.46}, "agreement": "The slab's 2 methods with dispersion agree on the sign, and span 0.06 eV, or 12% of r²SCAN+rVV10's value. RPBE, without dispersion, has the same sign as r²SCAN+rVV10.", "zero_point_term_to_add_eV": {"r²SCAN+rVV10": 0.01}}, {"quantity": "desorption energy of what leaves", "definition": "The energy of the products apart less that of the path's end. It includes the surface's relaxation afterwards, and no barrier to it was searched for. The path's end may not be the adsorbed product's lowest form.", "eV": {"r²SCAN+rVV10": 2.21, "rev-vdW-DF2": 2.16, "RPBE": 1.39}, "agreement": "The slab's 2 methods with dispersion agree on the sign, and span 0.05 eV, or 2% of r²SCAN+rVV10's value. RPBE, without dispersion, has the same sign as r²SCAN+rVV10.", "zero_point_term_to_add_eV": {"r²SCAN+rVV10": -0.03}}], "rate_constants": {"about": "log₁₀ of rates in s⁻¹ over one saddle at one site, by harmonic transition-state theory. Each takes its method's energies, and r²SCAN+rVV10's quantum vibrations of the atoms that the zero-point terms cover, with those under 50 cm⁻¹ raised to that. The spread is that of the methods with dispersion. It isn't the whole error, since tunnelling, other paths, anharmonic motion and the other atoms' entropy are left out. None is given where a barrier is too low for the theory, or from a molecule that the method binds by under 3kT. They haven't been checked against measurements, and aren't rates of growth or etching.", "tables": [{"of": "Backwards from the path's end over the saddle.", "rates": [{"celsius": 25, "log10_per_second": {"r²SCAN+rVV10": 4.6, "rev-vdW-DF2": 5.8, "RPBE": 5.4}, "spread_in_decades": 1.2}, {"celsius": 250, "log10_per_second": {"r²SCAN+rVV10": 8.2, "rev-vdW-DF2": 8.9, "RPBE": 8.6}, "spread_in_decades": 0.7}, {"celsius": 600, "log10_per_second": {"r²SCAN+rVV10": 10.1, "rev-vdW-DF2": 10.5, "RPBE": 10.4}, "spread_in_decades": 0.4}]}]}, "notes": ["In the surface after the step the other adsorbed Cl atoms are in the lowest arrangement that was relaxed for this record, so the energies to the gas include their rearranging.", "A separate search found no form of the adsorbed product that lies more than 0.05 eV below the path's end in r²SCAN+rVV10."], "states": {"about": "All of these are r²SCAN+rVV10's, unless a key names another method. An atom's number is its place in the cell, and a bonded neighbour is any atom within about 1.3 times the sum of the covalent radii, which at a saddle can be a mere contact. Energies count from the surface before the step, with any arriving gas far away. An imaginary wavenumber is from DFT's curvature along a direction that the optimiser's model gave, so its size is a lower limit. Bader's charges are left out where their basins were doubtful, and on a slab with covalent bonds between like atoms, where their signs can mislead. Löwdin's are on another scale, and are too positive by the electrons that their orbitals miss, as their mean shows. Atoms' moments are Hirshfeld's. Where a molecule has no bound empty level, its LUMO is a state of its box. The dipole is the whole cell's, and is positive where its positive end is on top.", "in_order": [{"state": "the surface before the step", "is": "a minimum", "energy_eV": 0.0, "lengths_Å": {"Al65–Cl67": 3.72, "Al51–Cl67": 2.33, "Al55–Cl67": 2.57}, "bonded_neighbours_Å": {"Al51": "Cl67 2.33, 9 Al at 2.76 to 2.99", "Al55": "Cl67 2.57, 9 Al at 2.80 to 2.87", "Al65": "Cl66 2.08, Al52 2.62, Al53 2.66, Al56 2.67", "Cl67": "Al51 2.33, Al55 2.57"}, "loewdin_charges_e": {"Al51": 0.26, "Al55": 0.18, "Al65": 0.51, "Cl67": -0.17, "mean of all atoms": 0.05}, "work_function_eV": 5.62, "dipole_e_Å": -0.94}, {"state": "the path's start", "is": "a minimum", "energy_eV": 0.0, "lengths_Å": {"Al65–Cl67": 3.71, "Al51–Cl67": 2.32, "Al55–Cl67": 2.58}}, {"state": "the saddle", "is": "a saddle", "energy_eV": 0.0, "lengths_Å": {"Al65–Cl67": 3.68, "Al51–Cl67": 2.3, "Al55–Cl67": 2.67}, "angles_deg": {"Al51–Cl67–Al65": 72, "Al55–Cl67–Al65": 96}, "imaginary_wavenumber_per_cm": 30, "bonded_neighbours_Å": {"Al51": "Cl67 2.30, 9 Al at 2.77 to 3.01", "Al55": "Cl67 2.67, 9 Al at 2.79 to 2.86", "Al65": "Cl66 2.08, Al52 2.62, Al56 2.66, Al53 2.66", "Cl67": "Al51 2.30, Al55 2.67"}, "loewdin_charges_e": {"Al51": 0.26, "Al55": 0.17, "Al65": 0.51, "Cl67": -0.18, "mean of all atoms": 0.05}, "work_function_eV": 5.63, "dipole_e_Å": -0.95}, {"state": "the path's end", "is": "a minimum", "energy_eV": -0.49, "lengths_Å": {"Al65–Cl67": 2.24, "Al51–Cl67": 2.47, "Al55–Cl67": 3.74}, "bonded_neighbours_Å": {"Al51": "Cl67 2.47, 10 Al at 2.77 to 3.02", "Al55": "9 Al at 2.73 to 2.86", "Al65": "Cl66 2.09, Cl67 2.24, Al52 2.64, Al56 2.66, Al51 3.02", "Cl67": "Al65 2.24, Al51 2.47"}, "loewdin_charges_e": {"Al51": 0.2, "Al55": 0.08, "Al65": 0.62, "Cl67": -0.15, "mean of all atoms": 0.05}, "work_function_eV": 5.56, "dipole_e_Å": -0.92, "other_bonds_since_the_reactants": "Al51–Al65 formed, and Al53–Al65 parted"}, {"state": "the surface after the step", "is": "a minimum", "bonded_neighbours_Å": {"Al51": "9 Al at 2.77 to 2.84", "Al55": "9 Al at 2.75 to 2.87"}, "bader_charges_e": {"Al51": -0.01, "Al55": -0.08}, "loewdin_charges_e": {"Al51": 0.09, "Al55": 0.08, "mean of all atoms": 0.05}, "work_function_eV": 5.39, "dipole_e_Å": -0.84}, {"state": "the leaving gas", "is": "a molecule of AlCl₂", "lengths_Å": {"Al65–Cl67": 2.1}, "bonded_neighbours_Å": {"Al65": "Cl67 2.10, Cl66 2.10", "Cl67": "Al65 2.10"}, "bader_charges_e": {"Al65": 1.65, "Cl67": -0.82}, "loewdin_charges_e": {"Al65": 0.74, "Cl67": -0.28, "mean of all atoms": 0.06}, "moments_muB": {"molecule": 1.0, "Al65": 0.79}, "homo_lumo_gap_eV": {"r²SCAN+rVV10": 2.35}}]}, "structures": {"about": "Positions in Å of the reacting groups and the atoms that hold them, with the vacuum along +z. The minima and saddles are r²SCAN+rVV10's. The slab is periodic in its plane, so two bonded atoms may be printed a cell apart.", "the path's start": "Al51 2.83 1.68 13.02; Al52 1.32 4.03 12.84; Al53 2.76 6.56 12.80; Al55 5.64 1.65 12.92; Al56 4.26 4.16 12.82; Al65 2.73 4.90 14.88; Cl66 2.76 4.93 16.95; Cl67 4.08 1.44 14.96", "the saddle": "Al51 2.83 1.68 13.04; Al52 1.32 4.03 12.85; Al53 2.76 6.56 12.81; Al55 5.65 1.66 12.89; Al56 4.27 4.15 12.82; Al65 2.75 4.88 14.88; Cl66 2.79 4.91 16.95; Cl67 4.02 1.43 14.99", "the path's end": "Al51 2.88 1.66 13.06; Al52 1.33 4.09 12.89; Al53 2.75 6.49 12.81; Al55 5.68 1.66 12.76; Al56 4.27 4.14 12.83; Al65 2.82 3.93 15.05; Cl66 2.76 5.11 16.78; Cl67 3.15 1.76 15.51"}, "notes_on_the_results": {"doubts": ["Another form of this site took a further ligand with no barrier as DFT relaxed it, and ended 0.34 eV below the one that is used."]}, "run_times": ["search for an adatom's site with the learned potential PET-MAD and D3(BJ), 2 runs (72 atoms): 1,283 to 1,578 s each on 16 vCPUs (AMD EPYC).", "r²SCAN+rVV10 relaxation, with the learned potential PET-MAD choosing the steps, 13 runs (69 to 72 atoms): 32 to 162 s each on 16 vCPUs (AMD EPYC, Intel Xeon, Intel Xeon 6975P-C).", "r²SCAN+rVV10 single point, with a search for lower electronic states, 16 runs (69 to 72 atoms): 95 to 377 s each on 16 vCPUs (AMD EPYC, Intel Xeon).", "r²SCAN+rVV10 relaxations of a molecule in the DFT code, from several shapes and spins (3 atoms): 204 s on 8 vCPUs (AMD EPYC).", "starts for a second search with the learned potential PET-MAD and D3(BJ), 2 runs (72 atoms): 231 to 354 s each on 8 vCPUs (AMD EPYC, Intel Xeon).", "searches for saddles and their ends with a learned potential, and not DFT, 2 runs (72 atoms): 25 to 36 s each on one shared H100.", "single points on a second search's paths with the learned potential PET-MAD and D3(BJ), 2 runs (72 atoms): 70 to 73 s each on 4 vCPUs (AMD EPYC).", "search for the step's paths with the learned potential PET-MAD and D3(BJ), 2 runs (72 atoms): 1,021 to 2,260 s each on 16 vCPUs (AMD EPYC).", "r²SCAN+rVV10 search for saddles and their ends in the DFT code, with the learned potential PET-MAD choosing the steps (72 atoms): 487 s on 16 vCPUs (AMD EPYC).", "relaxations with the learned potential PET-MAD and D3(BJ) (69 atoms): 539 s on 8 vCPUs (AMD EPYC).", "r²SCAN+rVV10 relaxation of a molecule in the DFT code, with the learned potential PET-MAD choosing the steps, 2 runs (3 atoms): 32 to 63 s each on 8 vCPUs (AMD EPYC, Intel Xeon).", "r²SCAN+rVV10 single point of a molecule in the DFT code, with a search for lower electronic states, 2 runs (3 atoms): 33 to 41 s each on 8 vCPUs (AMD EPYC, Intel Xeon).", "rev-vdW-DF2 single point of a molecule in the DFT code, with a search for lower electronic states (3 atoms): 24 s on 8 vCPUs (AMD EPYC).", "RPBE single point of a molecule in the DFT code, with a search for lower electronic states (3 atoms): 14 s on 8 vCPUs (Intel Xeon).", "rev-vdW-DF2 single point, with a search for lower electronic states, 2 runs (72 atoms): 89 to 113 s each on 16 vCPUs (AMD EPYC).", "RPBE single point, with a search for lower electronic states, 2 runs (72 atoms): 46 to 72 s each on 16 vCPUs (AMD EPYC, Intel Xeon).", "rev-vdW-DF2 single points on 3 structures in the DFT code, with a search for lower electronic states (72 atoms): 390 s on 16 vCPUs (Intel Xeon).", "RPBE single points on 3 structures in the DFT code, with a search for lower electronic states (72 atoms): 312 s on 16 vCPUs (Intel Xeon).", "r²SCAN+rVV10 force constants by finite differences in the DFT code, 4 runs (69 to 72 atoms): 363 to 896 s each on 16 vCPUs (AMD EPYC, Intel Xeon, Intel Xeon Platinum 8488C).", "r²SCAN+rVV10 force constants by finite differences in the DFT code (3 atoms): 120 s on 8 vCPUs (Intel Xeon)."]}